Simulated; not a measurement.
{"formula": "MnB4", "space_group": "Pnnm", "property": "phonon-limited electrical resistivity", "method": {"name": "Harmonic phonons and their coupling to each spin's electrons by linear response in PBEsol, without spin–orbit coupling, and then the Boltzmann equation with the spins held in the ground state's order, whose result our own script scales to the converged plasma energies", "program": "dft", "known_error": "It leaves out magnons and disorder of the spins, and in our tests it gave 0.24 to 0.79 times the measured resistivities of seven magnets that are ordered at 300 K, and Fe's current a polarisation of 21%, against 77% measured in a film (arXiv:2412.20531)."}, "notes": ["The mesh of phonons stands for a supercell 12 Å wide.", "The resistivity that is given without an axis is the inverse of the conductivity's mean over directions, any mean free path is a mean too, and each plasma energy a root mean square.", "Magnons and disorder of the spins are left out. They add to the resistivity and mix the two spins' currents, the more so the nearer the ordering temperature is, which isn't calculated here.", "A magnet's phonons are interpolated plainly, with no correction from the mesh for the Fermi surface, which can put λ a fifth or more off.", "These numbers are for spins that are held in order, which can itself make directions differ. If the real crystal orders only below 300 K, or not at all, then at 300 K its current isn't polarised, and any disordered moments may scatter more than the phonons do.", "It's in PBEsol since the DFT code's linear response in r²SCAN doesn't take magnets.", "The remaining notes are on the crystal's structure and ground state.", "r²SCAN can give a metal moments that are too large, or that the real one lacks, and can choose the wrong order."], "caution": "Some of these results are doubtful; see the notes after them.", "values": {"resistivity_300K_microohm_cm": 36, "resistivity_by_axis_300K_microohm_cm": {"a": 29, "b": 22, "c": 360}, "current_weighted_mean_free_path_300K_nm": 12, "size_of_the_currents_spin_polarisation_percent": 0, "carriers_by_spin": {"each": {"plasma_energy_eV": 1.9, "states_at_fermi_level_per_eV_per_atom": 0.041, "electron_phonon_coupling_lambda": 0.35, "transport_electron_phonon_coupling": 0.29}}}, "structure": {"cell": {"a": 4.594, "b": 5.336, "c": 2.938}, "sites": [["Mn", "2a", 0, 0, 0], ["B", "4g", 0.1666, 0.3691, 0], ["B", "4g", 0.2345, 0.6835, 0]], "relaxed_in": "r²SCAN", "starting_structure": "a calculated one from the Materials Project"}, "ground_state": {"method": "r²SCAN", "program": "dft", "energy_above_hull_meV_per_atom": 0, "magnetic_order": "antiferromagnetic"}, "notes_on_the_results": {"notes": ["The values aren't for the structure given, but for the one to which it relaxes again in PBEsol, where its volume is 1.3% smaller. The moments within its atoms' spheres are 25% below the ground state's.", "The two spins conduct alike along every direction, so the current isn't polarised.", "Any mean free path isn't scaled to the converged plasma energies, and its convergence wasn't checked. With an eighth of the points on the mesh for the Fermi surface, the resistivity differs by up to 8%. For any spin that carries much of the current, the full mesh's density of states is within 3% of the converged one. The phonons' own mesh wasn't refined. At q = (0.5, 0, 0), q = (0.5, 0, 0.5), q = (0.5, 0.5, 0) and q = (0.5, 0.5, 0.5) in the reciprocal axes of the cell that is given, where a distortion would double the primitive cell, the phonons are merely interpolated, so an instability there could be missed.", "It has few states at the Fermi level, so the values depend strongly on where PBEsol puts the bands' edges."]}, "run_times": {"this_property": ["PBEsol single point (10 atoms, 144 k-points, spin-polarised): 7 s on 4 vCPUs (AMD EPYC).", "PBEsol single point (10 atoms, 1,232 k-points, spin-polarised): 12 s on 16 vCPUs (AMD EPYC).", "PBEsol relaxation (10 atoms, 540 k-points, spin-polarised, 7 steps): 9 s on 16 vCPUs (AMD EPYC).", "PBEsol DFPT electron–phonon coupling with its ground state and Boltzmann resistivity (10 atoms, 648 k-points, 24-point q-mesh, 12,288-point fine k- and q-mesh, spin-polarised): 54 min on 60 vCPUs (Intel Xeon).", "Together these used 54 vCPU-hours."]}}